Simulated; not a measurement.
{"formula": "YScS3", "space_group": "Pnma", "property": "spin–orbit splittings at the band edges", "method": {"name": "r²SCAN with spin–orbit coupling", "program": "dft", "known_error": "In our tests on 11 semiconductors with no atom heavier than tellurium, r²SCAN's split-off energies were typically 5% under the measured ones (in Carrier and Wei, arXiv:cond-mat/0403409), while its gaps are usually too narrow, and its spin splittings have had only one test against measurement (Sakano et al., arXiv:1205.3005)."}, "notes": ["The bands, and so the gap, were made self-consistent with spin–orbit coupling, with no atom moved.", "The crystal has an inversion, which with time reversal keeps every level twofold, so no band's spins are split.", "Coordinates of k are in the reciprocal axes of the conventional cell.", "The remaining notes are on the crystal's structure and ground state.", "The gap in r²SCAN is typically 20 to 30% too narrow, by our tests."], "structure": {"cell": {"a": 7.006, "b": 9.522, "c": 6.385}, "sites": [["Y", "4c", 0.0998, 0.25, 0.4601], ["Sc", "4a", 0, 0, 0], ["S", "4c", 0.4518, 0.25, 0.6435], ["S", "8d", 0.1849, 0.5708, 0.6768]], "relaxed_in": "r²SCAN", "starting_structure": "a calculated one from the Materials Project"}, "values": {"r²SCAN_gap_without_the_coupling_eV": 2.14, "r²SCAN_gap_with_the_coupling_eV": 2.13, "valence_top_at": "Γ", "conduction_bottom_at": "zone-boundary point k = (0.5, 0, 0.5)", "valence_spin_splitting_meV": 0, "valence_spin_splitting_coefficient_α_eV_Å": 0, "conduction_spin_splitting_meV": 0, "conduction_spin_splitting_coefficient_α_eV_Å": 0}, "ground_state": {"method": "r²SCAN", "program": "dft", "energy_above_hull_meV_per_atom": 11, "magnetic_order": "none"}, "notes_on_the_results": {"notes": ["Without the coupling, the valence edge at Γ has three levels within 209 meV. With it, the second pair of levels there lies 162 meV lower than the first, and the third 249 meV lower. The closest fit to one threefold level has a split-off energy of 103 meV. That doesn't count as a value, since unrelated levels can fit an energy so far under their spread by chance.", "Without the coupling, the conduction edge isn't a threefold level that lies clear of the other bands, so it gets no split-off energy."]}, "run_times": {"this_property": ["r²SCAN+SOC single point with band energies (20 atoms, 24 k-points, with a search for the band edges over many further k-points): 18 s on 16 vCPUs (AMD EPYC)."]}}